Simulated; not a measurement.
{"formula": "Mg2BiS", "space_group": "R-3m", "property": "orbital make-up of the electronic states", "method": {"name": "r²SCAN, with Löwdin's projections of the states", "program": "our DFT code", "known_error": "In our tests on 61 crystals, our DFT code and VASP agreed within 0.05 eV on a centre and 1 point on a share nine times in ten, but another choice of orbitals often changes a share by 10 to 60% of itself, and typically moves a centre by 0.1 eV, or by 0.3 for an early metal's d and 0.7 for a metal's p."}, "notes": ["Our DFT code projects the states on free atoms' orbitals, made orthogonal by Löwdin's method, and our own script averages over energy, so counts and shares are approximate.", "A shell's centre is the mean energy of the middle 80% of its filled states, over all its element's atoms, and its marks are the means around their 10% and 90% points. Its count includes its share of the bonds, so a formally empty shell has one too.", "Energies are from the Fermi level, and states are counted down to −17 eV. A shell may have gaps between its marks, so its centre is a mean and needn't be a level. Weight in a distant band can pull a mark far out, and the centre too.", "Densities of states are of both spins, and are converged to about 5%, except beside narrow peaks and in dips. Those at the Fermi level are averaged over about 0.1 eV, so beside a steep edge they take in its tail.", "The rest of the states lies in shells that aren't named, such as most elements' outer s, or in no orbital, as between the atoms. Most metals' empty p shells aren't projected on, so their neighbours' counts and shares take in part of that weight.", "These states are calculated without spin–orbit coupling, which would split Bi 6p."], "structure": {"cell": {"a": 3.793, "c": 21.359}, "sites": [["Mg", "6c", 0, 0, 0.2355], ["Bi", "3a", 0, 0, 0], ["S", "3b", 0, 0, 0.5]], "relaxed_in": "r²SCAN", "starting_structure": "a calculated one from the Alexandria database"}, "values": {"filled_shells": {"Bi 6s": {"electrons_per_atom": 1.9, "centre_eV": -11.28, "lower_mark_eV": -12.3, "upper_mark_eV": -8.1}, "Bi 6p": {"electrons_per_atom": 4.3, "centre_eV": -2.8, "lower_mark_eV": -5.3, "upper_mark_eV": -0.7}, "S 3p": {"electrons_per_atom": 5.4, "centre_eV": -5.09, "lower_mark_eV": -6.6, "upper_mark_eV": -3.4}}, "states_at_the_fermi_level_per_eV_per_atom": 0.22, "mean_states_per_eV_per_atom_in_ranges_from_the_fermi_level": {"−1.5 to 0 eV": 0.16, "−0.3 to 0 eV": 0.2, "0 to 0.3 eV": 0.22, "0 to 1.5 eV": 0.23}, "shares_at_the_fermi_level_percent": {"Bi 6p": 84, "Bi 6s": 1, "S 3p": 1, "the rest": 13}, "states_at_the_fermi_level_per_eV_per_atom_of_its_element": {"Bi 6s": 0.013, "Bi 6p": 0.73, "S 3p": 0.01}}, "ground_state": {"method": "r²SCAN", "program": "our DFT code", "energy_above_hull_meV_per_atom": 108, "magnetic_order": "none"}, "notes_on_the_results": {"notes": ["Within 1.5 eV of the Fermi level the density of states, per eV and atom and averaged over about 0.1 eV, is highest (0.31) at the upper end of that range. Within 1.5 eV of the Fermi level it is lowest (0.15) at −1.15 eV."]}, "run_times": {"this_property": ["Our DFT code, r²SCAN single point with density of states (4 atoms, 11×11×11 k-mesh, 20×20×20 k-mesh for the density of states): 8 s on 16 vCPUs (AMD EPYC)."]}}